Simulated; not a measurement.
{"formula": "KPdRhF6", "space_group": "Imma", "property": "orbital make-up of the electronic states", "method": {"name": "r²SCAN, with Löwdin's projections of the states", "program": "our DFT code", "known_error": "In our tests on 61 crystals, our DFT code and VASP agreed within 0.05 eV on a centre and 1 point on a share nine times in ten, but another choice of orbitals often changes a share by 10 to 60% of itself, and typically moves a centre by 0.1 eV, or by 0.3 for an early metal's d and 0.7 for a metal's p."}, "notes": ["Our DFT code projects the states on free atoms' orbitals, made orthogonal by Löwdin's method, and our own script averages over energy, so counts and shares are approximate.", "A shell's centre is the mean energy of the middle 80% of its filled states, over all its element's atoms, and its marks are the means around their 10% and 90% points. Its count includes its share of the bonds, so a formally empty shell has one too.", "What a shell has below the lowest energy that is counted, as in the 2s bands of N, O and F, is left out, so its count can be short.", "Energies are from the valence-band top, and states are counted down to −12 eV, or −17 for K 3p. A shell may have gaps between its marks, so its centre is a mean and needn't be a level. Weight in a distant band can pull a mark far out, and the centre too.", "The shares of the highest filled and the lowest empty state are means over any states that are degenerate with them. Those within 0.3 eV can differ, since a flatter band nearby can outweigh that state.", "The rest of the states lies in shells that aren't named, such as most elements' outer s, or in no orbital, as between the atoms. Most metals' empty p shells aren't projected on, so their neighbours' counts and shares take in part of that weight.", "The remaining notes are on the crystal's structure and ground state.", "r²SCAN can choose the wrong magnetic order, or give one to a crystal that really has none."], "caution": "The crystal's structure or ground state is in some doubt; see the notes after the results.", "values": {"filled_shells": {"K 3p": {"electrons_per_atom": 6.0, "centre_eV": -12.73, "lower_mark_eV": -12.8, "upper_mark_eV": -12.7}, "Pd 4d": {"electrons_per_atom": 8.3, "centre_eV": -1.98, "lower_mark_eV": -5.4, "upper_mark_eV": -0.5}, "Rh 4d": {"electrons_per_atom": 7.1, "centre_eV": -2.19, "lower_mark_eV": -6.6, "upper_mark_eV": -0.3}, "F 2p": {"electrons_per_atom": 5.6, "centre_eV": -4.56, "lower_mark_eV": -6.4, "upper_mark_eV": -2.2}}, "shares_within_0.3_eV_of_the_valence_band_top_percent": {"Rh 4d": 39, "F 2p": 32, "Pd 4d": 27, "the rest": 3}, "shares_within_0.3_eV_of_the_conduction_band_bottom_percent": {"Pd 4d": 39, "Rh 4d": 36, "F 2p": 19, "the rest": 6}, "shares_of_the_highest_filled_state_percent": {"Pd 4d": 36, "F 2p": 35, "Rh 4d": 26, "the rest": 3}, "shares_of_the_lowest_empty_state_percent": {"Rh 4d": 67, "F 2p": 19, "Pd 4d": 6, "the rest": 7}}, "structure": {"cell": {"a": 7.331, "b": 7.452, "c": 10.579}, "sites": [["K", "4e", 0, 0.25, 0.6087], ["Pd", "4c", 0.25, 0.25, 0.25], ["Rh", "4a", 0, 0, 0], ["F", "4e", 0, 0.25, 0.3534], ["F", "4e", 0, 0.25, 0.9366], ["F", "16j", 0.1978, 0.0251, 0.125]], "relaxed_in": "r²SCAN", "starting_structure": "a calculated one from the Alexandria database"}, "ground_state": {"method": "r²SCAN", "program": "our DFT code", "energy_above_hull_meV_per_atom": 29, "magnetic_order": "antiferromagnetic"}, "notes_on_the_results": {"notes": ["The highest energy at which K 3p holds most of the states is −12.67 eV, and the next band begins 4.60 eV above that.", "The remaining notes are on the crystal's structure and ground state.", "Without a U, the gap in r²SCAN of a compound with moments on an open d shell can be several times too narrow."]}, "run_times": {"this_property": ["Our DFT code, r²SCAN single point with density of states (18 atoms, 5×5×5 k-mesh, 11×11×11 k-mesh for the density of states, spin-polarised): 3.5 min on 16 vCPUs (Intel Xeon)."]}}